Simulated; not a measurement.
{"formula": "FePO4", "space_group": "Pna2_1", "property": "phonon spectrum", "method": {"name": "harmonic phonons by finite displacements in r²SCAN+U", "program": "The DFT code for the forces and phonopy 4.13 for the interpolation, with our own scripts for the force constants and sums", "known_error": "In our tests of r²SCAN on magnetic insulators, mostly with a U, the highest optical frequency at Γ, without any longitudinal shift, was typically 1% from the measured one and at worst 35% (17 crystals), and the entropy, which lacks the spins' part, up to 22% too low (4)."}, "notes": ["The force constants are from frozen waves at 8 distinct wavevectors, on a superlattice that is at least 10 Å across.", "The LO–TO splitting is from Born charges and ε∞ found by perturbation theory with PBEsol+U, on the crystal as relaxed in PBEsol+U, with a U of 3.5 eV on Fe, so the longitudinal modes and the highest frequency are less sure than the rest.", "The optical frequencies at Γ are without the shift of the longitudinal modes.", "The sums over the modes are given whether or not the crystal survives to each temperature, and leave out anharmonicity, thermal expansion and the spins' part.", "An instability between the calculated wavevectors could be missed, as could a weak one to a uniform strain.", "The Debye temperature is that of a Debye spectrum with the same mean frequency, and can lie far from the usual one, which rests on the sound waves.", "Wavevectors q are in the reciprocal axes of the conventional cell.", "The remaining notes are on the crystal's structure and ground state.", "In our tests on oxides, the gap in r²SCAN with a U missed measured ones by 0.5 eV on average, and was about as often too wide as too narrow.", "r²SCAN+U can choose the wrong magnetic order, or give one to a crystal that really has none."], "caution": "Some of these results are doubtful; see the notes after them.", "values": {"has_imaginary_modes": false, "highest_frequency_cm-1": 1186, "optical_frequencies_at_gamma_cm-1": [48, 58, 60, 68, 70, 94, 102, 107, 116, 122, 124, 135, 135, 141, 155, 168, 169, 211, 244, 252, 266, 306, 315, 321, 325, 334, 339, 349, 354, 354, 357, 360, 361, 383, 386, 403, 424, 446, 447, 450, 473, 593, 600, 608, 609, 619, 622, 624, 625, 635, 636, 650, 655, 1005, 1008, 1012, 1013, 1013, 1016, 1016, 1021, 1025, 1043, 1045, 1046, 1048, 1139, 1162, 1182], "highest_longitudinal_frequency_at_gamma_cm-1": 1186, "frequencies_at_zone_boundary_cm-1": {"q = (0, 0, 1/2)": [22, 22, 31, 31, 60, 60, 70, 70, 82, 82, 102, 102, 132, 132, 146, 146, 152, 152, 162, 162, 234, 234, 259, 259, 311, 311, 324, 324, 331, 331, 349, 349, 359, 359, 363, 363, 390, 390, 421, 421, 447, 447, 455, 455, 606, 606, 610, 610, 620, 620, 623, 623, 646, 646, 649, 649, 1008, 1008, 1011, 1011, 1015, 1015, 1018, 1018, 1045, 1045, 1047, 1047, 1159, 1159, 1159, 1159], "q = (0, 1/2, 1/2)": [30, 30, 40, 40, 82, 82, 100, 100, 105, 105, 109, 109, 125, 125, 155, 155, 162, 162, 172, 172, 202, 202, 247, 247, 293, 293, 314, 314, 352, 352, 357, 357, 361, 361, 364, 364, 392, 392, 397, 397, 453, 453, 467, 467, 592, 592, 605, 605, 627, 627, 634, 634, 641, 641, 657, 657, 1008, 1008, 1016, 1016, 1020, 1020, 1027, 1027, 1045, 1045, 1046, 1046, 1152, 1152, 1159, 1159], "q = (1/2, 0, 0)": [30, 30, 44, 44, 46, 46, 79, 79, 83, 83, 122, 122, 131, 131, 134, 134, 141, 141, 161, 161, 226, 226, 268, 268, 309, 309, 324, 324, 338, 338, 352, 352, 357, 357, 376, 376, 378, 378, 414, 414, 449, 449, 473, 473, 597, 597, 611, 611, 620, 620, 625, 625, 636, 636, 653, 653, 1007, 1007, 1013, 1013, 1014, 1014, 1023, 1023, 1043, 1043, 1047, 1047, 1139, 1139, 1183, 1183], "q = (0, 1/2, 0)": [36, 36, 45, 45, 58, 58, 94, 94, 107, 107, 120, 120, 143, 143, 148, 148, 156, 156, 164, 164, 208, 208, 249, 249, 286, 286, 317, 317, 348, 348, 358, 358, 359, 359, 364, 364, 398, 398, 403, 403, 450, 450, 476, 476, 598, 598, 607, 607, 620, 620, 626, 626, 648, 648, 650, 650, 1009, 1009, 1014, 1014, 1022, 1022, 1027, 1027, 1045, 1045, 1047, 1047, 1151, 1151, 1166, 1166], "q = (1/2, 0, 1/2)": [42, 42, 42, 42, 61, 61, 61, 61, 108, 108, 108, 108, 120, 120, 120, 120, 157, 157, 157, 157, 250, 250, 250, 250, 313, 313, 313, 313, 347, 347, 347, 347, 356, 356, 356, 356, 405, 405, 405, 405, 453, 453, 453, 453, 608, 608, 608, 608, 622, 622, 622, 622, 648, 648, 648, 648, 1009, 1009, 1009, 1009, 1017, 1017, 1017, 1017, 1046, 1046, 1046, 1046, 1159, 1159, 1159, 1159], "q = (1/2, 1/2, 1/2)": [46, 46, 49, 49, 68, 68, 73, 73, 118, 118, 130, 130, 130, 130, 147, 147, 161, 161, 162, 162, 206, 206, 243, 243, 293, 293, 313, 313, 354, 354, 358, 358, 360, 360, 364, 364, 394, 394, 396, 396, 460, 460, 461, 461, 596, 596, 599, 599, 627, 627, 632, 632, 646, 646, 655, 655, 1009, 1009, 1015, 1015, 1024, 1024, 1025, 1025, 1045, 1045, 1046, 1046, 1153, 1153, 1158, 1158], "q = (1/2, 1/2, 0)": [51, 51, 57, 57, 74, 74, 78, 78, 109, 109, 117, 117, 139, 139, 142, 142, 154, 154, 161, 161, 217, 217, 244, 244, 289, 289, 313, 313, 350, 350, 355, 355, 363, 363, 363, 363, 399, 399, 402, 402, 452, 452, 476, 476, 597, 597, 606, 606, 622, 622, 627, 627, 645, 645, 652, 652, 1010, 1010, 1013, 1013, 1023, 1023, 1027, 1027, 1045, 1045, 1047, 1047, 1152, 1152, 1166, 1166]}, "dispersion_cm-1": {"(ζ, 0, 0)": {"ζ = 0": [0, 0, 0, 48, 58, 59, 68, 70, 94, 102, 107, 116, 122, 125, 135, 135, 141, 155, 168, 169, 211, 244, 252, 274, 306, 315, 321, 325, 339, 349, 351, 354, 357, 360, 360, 361, 383, 386, 403, 424, 447, 450, 471, 473, 598, 600, 608, 609, 619, 622, 624, 625, 635, 636, 653, 655, 1005, 1008, 1013, 1013, 1013, 1016, 1021, 1025, 1043, 1044, 1046, 1048, 1139, 1144, 1182, 1184], "ζ = 1/4*": [16, 23, 24, 47, 49, 60, 70, 74, 89, 99, 106, 117, 130, 131, 133, 136, 140, 152, 162, 166, 215, 238, 258, 273, 307, 313, 321, 328, 333, 347, 350, 354, 357, 357, 366, 370, 381, 384, 406, 421, 448, 450, 471, 473, 597, 598, 610, 610, 618, 622, 624, 626, 635, 636, 653, 654, 1006, 1007, 1013, 1013, 1013, 1015, 1021, 1024, 1043, 1044, 1047, 1048, 1138, 1142, 1183, 1184], "ζ = 1/2": [30, 30, 44, 44, 46, 46, 79, 79, 83, 83, 122, 122, 131, 131, 134, 134, 141, 141, 161, 161, 226, 226, 268, 268, 309, 309, 324, 324, 338, 338, 352, 352, 357, 357, 376, 376, 378, 378, 414, 414, 449, 449, 473, 473, 597, 597, 611, 611, 620, 620, 625, 625, 636, 636, 653, 653, 1007, 1007, 1013, 1013, 1014, 1014, 1023, 1023, 1043, 1043, 1047, 1047, 1139, 1139, 1183, 1183]}, "(0, ζ, 0)": {"ζ = 0": [0, 0, 0, 48, 58, 59, 68, 70, 94, 102, 107, 116, 123, 124, 135, 135, 141, 156, 168, 169, 211, 244, 255, 266, 306, 315, 325, 334, 336, 339, 354, 354, 356, 357, 361, 365, 383, 391, 403, 424, 446, 450, 466, 473, 593, 603, 608, 609, 619, 622, 624, 625, 635, 636, 650, 660, 1005, 1012, 1013, 1013, 1014, 1016, 1021, 1025, 1043, 1045, 1046, 1048, 1139, 1155, 1162, 1186], "ζ = 1/4*": [9, 39, 48, 53, 62, 65, 69, 90, 94, 103, 110, 117, 127, 130, 136, 143, 143, 159, 161, 166, 212, 230, 258, 261, 288, 299, 323, 326, 343, 344, 354, 357, 358, 361, 361, 372, 388, 396, 401, 415, 447, 449, 470, 477, 593, 597, 604, 609, 618, 620, 623, 629, 640, 645, 652, 657, 1004, 1010, 1012, 1015, 1020, 1021, 1026, 1029, 1045, 1045, 1046, 1048, 1146, 1154, 1157, 1177], "ζ = 1/2": [36, 36, 45, 45, 58, 58, 94, 94, 107, 107, 120, 120, 143, 143, 148, 148, 156, 156, 164, 164, 208, 208, 249, 249, 286, 286, 317, 317, 348, 348, 358, 358, 359, 359, 364, 364, 398, 398, 403, 403, 450, 450, 476, 476, 598, 598, 607, 607, 620, 620, 626, 626, 648, 648, 650, 650, 1009, 1009, 1014, 1014, 1022, 1022, 1027, 1027, 1045, 1045, 1047, 1047, 1151, 1151, 1166, 1166]}, "(0, 0, ζ)": {"ζ = 0": [0, 0, 0, 48, 58, 59, 68, 70, 94, 102, 107, 116, 122, 124, 135, 135, 141, 155, 169, 172, 211, 244, 252, 266, 306, 317, 321, 325, 334, 341, 349, 354, 354, 358, 360, 361, 386, 403, 414, 424, 446, 447, 450, 473, 593, 600, 609, 613, 622, 624, 625, 625, 636, 644, 650, 655, 1007, 1008, 1012, 1013, 1016, 1016, 1017, 1025, 1043, 1045, 1046, 1048, 1139, 1159, 1162, 1182], "ζ = 1/4*": [29, 35, 36, 43, 48, 51, 54, 70, 88, 99, 101, 119, 120, 123, 141, 144, 148, 158, 162, 168, 218, 247, 250, 264, 307, 317, 319, 326, 331, 337, 347, 352, 356, 359, 362, 363, 385, 399, 416, 423, 446, 449, 449, 465, 597, 603, 612, 612, 621, 622, 623, 624, 639, 646, 650, 653, 1007, 1008, 1010, 1012, 1015, 1017, 1018, 1019, 1043, 1046, 1047, 1047, 1145, 1159, 1161, 1175], "ζ = 1/2": [22, 22, 31, 31, 60, 60, 70, 70, 82, 82, 102, 102, 132, 132, 146, 146, 152, 152, 162, 162, 234, 234, 259, 259, 311, 311, 324, 324, 331, 331, 349, 349, 359, 359, 363, 363, 390, 390, 421, 421, 447, 447, 455, 455, 606, 606, 610, 610, 620, 620, 623, 623, 646, 646, 649, 649, 1008, 1008, 1011, 1011, 1015, 1015, 1018, 1018, 1045, 1045, 1047, 1047, 1159, 1159, 1159, 1159]}}, "density_of_states": {"bin_width_cm-1": 100, "percent_of_modes": [13, 15, 7, 18, 8, 2, 14, 0, 0, 0, 17, 6]}, "mean_frequency_cm-1": 485, "mean_frequency_by_element_cm-1": {"Fe": 274, "P": 634, "O": 501}, "debye_temperature_of_the_mean_frequency_K": 931, "widest_gap_cm-1": 341, "branch_groups": [{"branches": 20, "range_cm-1": [0, 172], "kinetic_energy_percent": {"O": 63, "Fe": 25, "P": 12}}, {"branches": 4, "range_cm-1": [201, 274], "kinetic_energy_percent": {"O": 57, "Fe": 34}}, {"branches": 16, "range_cm-1": [282, 424], "kinetic_energy_percent": {"O": 68, "Fe": 24}}, {"branches": 4, "range_cm-1": [446, 478], "kinetic_energy_percent": {"O": 87}}, {"branches": 12, "range_cm-1": [592, 660], "kinetic_energy_percent": {"O": 60, "P": 29, "Fe": 11}}, {"branches": 8, "range_cm-1": [1001, 1029], "kinetic_energy_percent": {"O": 64, "P": 36}}, {"branches": 4, "range_cm-1": [1043, 1048], "kinetic_energy_percent": {"O": 96}}, {"branches": 4, "range_cm-1": [1138, 1186], "kinetic_energy_percent": {"O": 65, "P": 35}}], "zero_point_energy_meV_per_atom": 90.3, "vibrational_free_energy_meV_per_atom": {"50 K": 90, "100 K": 87, "200 K": 77, "298 K": 61, "600 K": -21, "1000 K": -180}, "vibrational_entropy_J_per_K_mol_atoms": {"50 K": 2.6, "100 K": 6.3, "200 K": 13.2, "298 K": 18.9, "600 K": 32.3, "1000 K": 43.8}, "isochoric_heat_capacity_J_per_K_mol_atoms": {"50 K": 3.8, "100 K": 7.3, "200 K": 12.7, "298 K": 16.3, "600 K": 21.5, "1000 K": 23.5}, "isochoric_specific_heat_at_298_K_J_per_g_K": 0.646, "mean_on_site_force_constant_N_per_m": {"Fe": 366, "P": 990, "O": 357}, "rms_displacement_along_one_axis_at_298_K_Å": null, "rms_displacement_along_one_axis_at_0_K_Å": null, "rms_displacement_by_axis_at_298_K_Å": null}, "measured": ["Measured on FePO4 (P3121): standard entropy 20.37 J/(K·mol of atoms) (298.15 K, PPMS calorimetry).", "Measured on FePO4 (P3121): standard entropy 122.2 J/(mol K) (298.15 K, PPMS calorimetry)."], "structure": {"cell": {"a": 10.32, "b": 5.142, "c": 7.138}, "sites": [["Fe", "4a", 0.1534, 0.188, 0], ["P", "4a", 0.0947, 0.686, 0.2493], ["O", "4a", 0.0477, 0.2571, 0.7935], ["O", "4a", 0.1118, 0.3956, 0.2054], ["O", "4a", 0.1365, 0.8421, 0.0764], ["O", "4a", 0.177, 0.7568, 0.4211]], "relaxed_in": "r²SCAN+U (U = 2.5 eV on Fe)", "starting_structure": "a calculated one from the Alexandria database"}, "ground_state": {"method": "r²SCAN+U", "program": "dft", "energy_above_hull_meV_per_atom": 27, "magnetic_order": "antiferromagnetic"}, "notes_on_the_results": {"notes": ["No mode is imaginary at the wavevectors that were calculated. Between them the interpolation dips to 13i cm⁻¹ in a few modes, which is probably its own error. Calculated directly at q = (0, 1/5, 1/5), where it gave 12i, the lowest mode is 24 cm⁻¹.", "The zone's boundary is listed only where a wave doubles the cell. The softest mode there has 54% of its kinetic energy on O, 29% on Fe and 16% on P. O moves furthest.", "The displacements are unsettled and may be far off, and the sums at 50 to 200 K are less sure than the rest, since they rest on the longest waves, which the interpolation makes too soft.", "The forces are those of its calculated antiferromagnetic order at 0 K.", "The dispersion's lines are in the reciprocal axes of the conventional cell, and run from Γ up to the wave that doubles the primitive cell. A point with * is interpolated, which is least sure for the lowest branches, and can make a real mode imaginary. At ζ = 0 the longitudinal modes have their shift for that direction. Here the interpolation may well make the lowest modes too soft.", "The remaining notes are on the crystal's structure and ground state.", "The crystal lies 27 meV per atom above another structure of this formula, one from the Materials Project in space group P-1.", "Another structure of this formula, a measured one (COD 1518115) in space group P3_121, lies 10 meV per atom below the crystal."]}, "run_times": {"this_property": ["r²SCAN+U single point, 202 runs (spin-polarised): from 19 s (24 atoms, 64 k-points) to 8.3 min (120 atoms, 12 k-points) on 16 vCPUs, summing to 4.3 h.", "PBEsol+U single point (24 atoms, 36 k-points, spin-polarised): 32 s on 4 vCPUs (Intel Xeon).", "PBEsol+U single point (24 atoms, 108 k-points, spin-polarised): 15 s on 16 vCPUs (AMD EPYC).", "PBEsol+U relaxation (24 atoms, 36 k-points, spin-polarised, 7 steps): 24 s on 16 vCPUs (AMD EPYC).", "PBEsol+U single point with band energies, 3 runs (24 atoms, 108 k-points, spin-polarised): from 30 s (bands at 74 k-points) to 49 s (bands at 20 k-points) on 16 vCPUs, summing to 2.0 min.", "PBEsol+U DFPT permittivity and Born charges with their ground state (24 atoms, 36 k-points, further k-points of its own for the field's response, spin-polarised): 59 s on 16 vCPUs (Intel Xeon).", "phonopy, phonon spectrum and thermal properties from given force constants (24 atoms): 5 s on 4 vCPUs (AMD EPYC).", "phonopy, phonon density of states from given force constants (24 atoms): 2 s on 4 vCPUs (AMD EPYC).", "phonopy, phonon dispersion from given force constants (24 atoms): 2 s on 4 vCPUs (AMD EPYC).", "Together these used 71 vCPU-hours."]}}